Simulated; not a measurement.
{"property": "core-level binding energies and their shifts (XPS)", "surface": "bare Ru(0001)", "species": "RuCpEt(CO)2 (dicarbonyl(cyclopentadienyl)(ethyl)ruthenium), adsorbed whole. 2 of its C are each bonded to 3 Ru of the surface; 2 of its O are each bonded to 1 Ru of the surface.", "structure_from": "r²SCAN+rVV10 in our DFT code relaxed it, after a search with a learned potential. It's the lowest structure found in which the adsorbate stays whole, but the search also met a lower product of a reaction. In that functional it lies at -3.24 eV from the clean slab and the free adsorbate.", "series": ["Core levels after adsorption of compounds of Ru on bare Ru(0001), changing the ligands", "Core levels after adsorption of RuCpEt(CO)2 on the close-packed faces of bare metals, changing the metal", "Core levels after adsorption of RuCpEt(CO)2 on the metals, nitrides and oxides that meet in selective deposition, changing the surface", "Core levels after adsorption of RuCpEt(CO)2 on Ru(0001), changing how the surface is ended"], "slab": "The slab was cut from the bulk crystal, with 4 atomic layers. The lowest 2 are held at the bulk's places. Here its cell has 65 Ru, 9 C, 10 H and 2 O in all, on 1.01 nm², which makes 0.99 of the added species per nm².", "definition": "A binding energy is the energy that takes one electron out of that atom's core shell, with the other electrons relaxed and the nuclei held, as in the main line of an X-ray photoelectron spectrum (XPS). It counts from the Fermi level. For a shift from a gas, the clean face's work function is added. A shift is this line less the other, so that a positive one is a higher binding energy. Its initial-state part is the change in the depth of the shell's Kohn–Sham level without a hole, and its final-state part is the rest, which is negative where the hole is better screened. Satellites, multiplets and vibrations are left out.", "method": "Plane-wave PAW DFT in VASP 6.6.1, in r²SCAN, RPBE and PBEsol, all on that one structure, with a cutoff of 450 eV, real-space projectors, Gaussian smearing of 0.15 eV, a shifted 3×3 mesh, and the Coulomb kernel cut off across the vacuum. The PAW files are Ru, C, H and O. Each energy is the difference of two self-consistent total energies, with and without the hole (ΔSCF). The hole is spherical and has no spin, and the rest of the core is frozen. The runs have no spin. The electron goes to the Fermi level. Our own classical correction, for a charge and its mirror image with the calculated dipole, takes out the repulsion of the hole's periodic images. Charges are Bader's, from critic2, and count the hole's own. They're only a rough guide to a shift, since a hole makes its atom's basin swell, and the border between two atoms of one element moves easily. So a species' gain of Bader electrons overstates what the hole draws from the slab, most of all where its atom is bonded to the surface. A bond here is a distance within about 0.4 Å of the sum of two covalent radii.", "scale": "The calculation gives only differences, so each functional is made to match one measured line of each element, which no shift depends on: Ru 3d5/2 at 280 eV from the Fermi level in ruthenium (as given by the X-Ray Data Booklet); O 1s at 539.9 eV in H2O gas (as given by Ozaki et al., 2016); C 1s at 290.84 eV in CH4 gas (as given by Wang and Chong, 2025).", "known_errors": "Our lab check was on faces of metals, clean and with atoms or small molecules. r²SCAN missed 19 measured shifts of the substrate's own top atoms by 0.07 eV on average, or 20% of their mean size (RPBE by 0.06 eV and PBEsol by 0.06 eV), and by 0.1 at most, and had the right sign in 15 of the 15 of 0.2 eV or more. It missed 34 binding energies by 0.20 eV on average, or 0.05% (RPBE by 0.26 eV and PBEsol by 0.27 eV), and by 0.7 at most. In a change of those from one species or surface to another it missed by 0.29 eV, or 23% of the changes' mean size. That met our own marks. It had no case like this one, with such a species on this sort of substrate, so these values' errors may be larger. A transition metal's own line in a compound is less sure: r²SCAN missed 6 measured shifts of Ti, Cr, Fe and Co between gases by 0.45 eV on average, or 18% (HSE06 by 0.30 eV). On the molecules by which we chose the PAW files, r²SCAN's shifts differed on average from those of all-electron PySCF, whose whole core relaxes, by 0.34 eV for Ru (5%; 3 molecules; 0.07 eV in the final-state part alone), 0.03 eV for O (2%; 8 molecules; 0.05 eV in the final-state part alone) and 0.05 eV for C (1%; 10 molecules; 0.03 eV in the final-state part alone). In tests on Al, Cu or Ru, a line moved by 0.02 eV on average and 0.07 at most with the holes twice as far apart, at the same coverage (6 holes, in PBEsol); by 0.01 eV on average and 0.02 at most with a finer k-mesh (6 holes, in PBEsol); by 0.04 eV on average and 0.14 at most with a cutoff of 600 eV and exact projectors (6 holes, in r²SCAN). At the top of a tall species the holes' distance moved one by 0.11 eV. No thicker slab of a metal was tested. No shift of a surface species from a free molecule was checked against measurements, and such a one also has the error of the face's vacuum level. The lines are for this coverage, and include the field of the species in the other cells. In three PBEsol tests outside metals, a quarter of the coverage moved a line by 0.14 to 0.37 eV, or 14 to 27% of the species' change to the vacuum level. A line also depends on its structure: bonds 0.02 Å shorter moved one molecule's Hf 4f by 0.22 eV.", "substrate": {"about": "Its own lines are of a hole in a supercell of 96 atoms of the bulk crystal, at the slab's calculated lattice. The scales' crystals have lattices of their own, so even a pure metal's line can differ a little from the one that sets its scale.", "binding_energy_eV": {"Ru 3d5/2": {"r²SCAN": 279.99, "RPBE": 280.0, "PBEsol": 279.99}}, "clean_face's_work_function_eV": {"r²SCAN": 5.05, "RPBE": 4.87, "PBEsol": 5.17}, "work_function_with_the_species_in_r²SCAN_eV": 3.95}, "lines": [{"line": "Ru 3d5/2", "atom": "Ru1", "which_is": "Ru in RuCpEt(CO)2, bonded to 8 C", "atoms_like_it_with_itself": 1, "bond_lengths_ang": {"C": "1.98 to 2.35"}, "height_over_the_clean_face's_outermost_heavy_atom_ang": 2.4, "binding_energy_eV": {"r²SCAN": 280.62, "RPBE": 280.58, "PBEsol": 280.54}, "shifts": [{"from": "the substrate's own line", "eV": {"r²SCAN": 0.63, "RPBE": 0.59, "PBEsol": 0.55}, "initial-state_part_in_r²SCAN_eV": 0.3, "final-state_part_in_r²SCAN_eV": 0.33}, {"from": "free RuCpEt(CO)2's Ru bonded to 8 C", "eV": {"r²SCAN": -1.61, "RPBE": -1.62, "PBEsol": -1.37}, "initial-state_part_in_r²SCAN_eV": 1.25, "final-state_part_in_r²SCAN_eV": -2.86}], "in_r²SCAN": {"bader_charge_without_and_with_the_hole_e": [0.64, 0.27], "species'_gain_of_bader_electrons_with_the_hole": 0.97, "correction_for_the_hole's_images_already_included_eV": 0.0}}, {"line": "O 1s", "atom": "O2", "which_is": "O in RuCpEt(CO)2, bonded to C, and to Ru of the surface", "atoms_like_it_with_itself": 2, "bond_lengths_ang": {"C": [1.25], "surface Ru": [2.13]}, "height_over_the_clean_face's_outermost_heavy_atom_ang": 2.1, "binding_energy_eV": {"r²SCAN": 530.85, "RPBE": 530.85, "PBEsol": 531.0}, "shifts": [{"from": "free RuCpEt(CO)2's O bonded to C", "eV": {"r²SCAN": -2.9, "RPBE": -2.9, "PBEsol": -2.63}, "initial-state_part_in_r²SCAN_eV": 0.22, "final-state_part_in_r²SCAN_eV": -3.12}], "in_r²SCAN": {"bader_charge_without_and_with_the_hole_e": [-1.12, -0.76], "species'_gain_of_bader_electrons_with_the_hole": 0.85, "range_of_the_like_atoms'_initial-state_shifts_from_this_one_eV": [0.0, 0.1], "correction_for_the_hole's_images_already_included_eV": 0.0}}, {"line": "C 1s", "atom": "C3", "which_is": "C in RuCpEt(CO)2, bonded to O and Ru, and to 3 Ru of the surface", "atoms_like_it_with_itself": 2, "bond_lengths_ang": {"O": [1.25], "Ru": [1.99], "surface Ru": [2.13, 2.21, 2.23]}, "height_over_the_clean_face's_outermost_heavy_atom_ang": 1.6, "binding_energy_eV": {"r²SCAN": 285.32, "RPBE": 285.32, "PBEsol": 285.52}, "shifts": [{"from": "free RuCpEt(CO)2's C bonded to O and Ru", "eV": {"r²SCAN": -2.32, "RPBE": -2.2, "PBEsol": -1.99}, "initial-state_part_in_r²SCAN_eV": 0.9, "final-state_part_in_r²SCAN_eV": -3.22}], "in_r²SCAN": {"bader_charge_without_and_with_the_hole_e": [0.43, -0.27], "species'_gain_of_bader_electrons_with_the_hole": 1.09, "correction_for_the_hole's_images_already_included_eV": 0.0}}, {"line": "C 1s", "atom": "C4", "which_is": "C in RuCpEt(CO)2, bonded to H, 2 C and Ru", "atoms_like_it_with_itself": 5, "bond_lengths_ang": {"H": [1.08], "C": [1.41, 1.42], "Ru": [2.33]}, "height_over_the_clean_face's_outermost_heavy_atom_ang": 3.3, "binding_energy_eV": {"r²SCAN": 284.57, "RPBE": 284.54, "PBEsol": 284.61}, "shifts": [{"from": "free RuCpEt(CO)2's C bonded to H, 2 C and Ru", "eV": {"r²SCAN": -1.14, "RPBE": -1.25, "PBEsol": -1.07}, "initial-state_part_in_r²SCAN_eV": 1.13, "final-state_part_in_r²SCAN_eV": -2.27}], "in_r²SCAN": {"bader_charge_without_and_with_the_hole_e": [-0.08, -1.26], "species'_gain_of_bader_electrons_with_the_hole": 0.75, "range_of_the_like_atoms'_initial-state_shifts_from_this_one_eV": [-0.11, 0.13], "correction_for_the_hole's_images_already_included_eV": -0.02}}, {"line": "C 1s", "atom": "C5", "which_is": "C in RuCpEt(CO)2, bonded to 2 H, C and Ru", "atoms_like_it_with_itself": 1, "bond_lengths_ang": {"H": [1.09, 1.09], "C": [1.51], "Ru": [2.23]}, "height_over_the_clean_face's_outermost_heavy_atom_ang": 3.5, "binding_energy_eV": {"r²SCAN": 283.44, "RPBE": 283.53, "PBEsol": 283.6}, "shifts": [{"from": "free RuCpEt(CO)2's C bonded to 2 H, C and Ru", "eV": {"r²SCAN": -0.94, "RPBE": -1.01, "PBEsol": -0.83}, "initial-state_part_in_r²SCAN_eV": 1.19, "final-state_part_in_r²SCAN_eV": -2.13}], "in_r²SCAN": {"bader_charge_without_and_with_the_hole_e": [-0.14, -1.05], "species'_gain_of_bader_electrons_with_the_hole": 0.73, "correction_for_the_hole's_images_already_included_eV": -0.04}}, {"line": "C 1s", "atom": "C6", "which_is": "C in RuCpEt(CO)2, bonded to 3 H and C", "atoms_like_it_with_itself": 1, "bond_lengths_ang": {"H": [1.09, 1.09, 1.1], "C": [1.51]}, "height_over_the_clean_face's_outermost_heavy_atom_ang": 4.5, "doubt": "With a hole in every cell the work function is under 2 eV, so the species probably draws too many electrons. In one such test, putting the holes twice as far apart cut those by 30%, and the line by 0.11 eV. The hole draws much of an electron from the slab, although it lies over 4 Å above the surface. That state may be weak in a spectrum, whose main line would then lie higher.", "binding_energy_eV": {"r²SCAN": 284.54, "RPBE": 284.6, "PBEsol": 284.54}, "shifts": [{"from": "free RuCpEt(CO)2's C bonded to 3 H and C", "eV": {"r²SCAN": -0.55, "RPBE": -0.61, "PBEsol": -0.45}, "initial-state_part_in_r²SCAN_eV": 0.98, "final-state_part_in_r²SCAN_eV": -1.53}], "in_r²SCAN": {"bader_charge_without_and_with_the_hole_e": [0.02, -1.11], "species'_gain_of_bader_electrons_with_the_hole": 0.67, "correction_for_the_hole's_images_already_included_eV": -0.17}}, {"line": "Ru 3d5/2", "atom": "Ru7", "which_is": "surface Ru bonded to 9 Ru, and to 2 C of the species", "atoms_like_it_with_itself": 1, "bond_lengths_ang": {"Ru": "2.67 to 2.76", "species C": [2.23, 2.53]}, "height_over_the_clean_face's_outermost_heavy_atom_ang": 0.1, "binding_energy_eV": {"r²SCAN": 279.64, "RPBE": 279.67, "PBEsol": 279.69}, "shifts": [{"from": "the substrate's own line", "eV": {"r²SCAN": -0.35, "RPBE": -0.33, "PBEsol": -0.3}, "initial-state_part_in_r²SCAN_eV": -0.28, "final-state_part_in_r²SCAN_eV": -0.07}], "in_r²SCAN": {"bader_charge_without_and_with_the_hole_e": [0.12, -0.16], "correction_for_the_hole's_images_already_included_eV": 0.0}}, {"line": "Ru 3d5/2", "atom": "Ru8", "which_is": "surface Ru bonded to 9 Ru, and to O and C of the species", "atoms_like_it_with_itself": 2, "bond_lengths_ang": {"Ru": "2.57 to 2.76", "species O": [2.17], "species C": [2.25]}, "height_over_the_clean_face's_outermost_heavy_atom_ang": 0.0, "binding_energy_eV": {"r²SCAN": 279.88, "RPBE": 279.89, "PBEsol": 279.9}, "shifts": [{"from": "the substrate's own line", "eV": {"r²SCAN": -0.11, "RPBE": -0.11, "PBEsol": -0.09}, "initial-state_part_in_r²SCAN_eV": -0.08, "final-state_part_in_r²SCAN_eV": -0.03}], "in_r²SCAN": {"bader_charge_without_and_with_the_hole_e": [0.17, -0.13], "range_of_the_like_atoms'_initial-state_shifts_from_this_one_eV": [0.0, 0.05], "correction_for_the_hole's_images_already_included_eV": 0.0}}, {"line": "Ru 3d5/2", "atom": "Ru9", "which_is": "surface Ru bonded to 9 Ru, and to C of the species", "atoms_like_it_with_itself": 2, "bond_lengths_ang": {"Ru": "2.62 to 2.78", "species C": [2.13]}, "height_over_the_clean_face's_outermost_heavy_atom_ang": 0.1, "binding_energy_eV": {"r²SCAN": 279.7, "RPBE": 279.71, "PBEsol": 279.73}, "shifts": [{"from": "the substrate's own line", "eV": {"r²SCAN": -0.3, "RPBE": -0.28, "PBEsol": -0.26}, "initial-state_part_in_r²SCAN_eV": -0.27, "final-state_part_in_r²SCAN_eV": -0.03}], "in_r²SCAN": {"bader_charge_without_and_with_the_hole_e": [0.06, -0.24], "correction_for_the_hole's_images_already_included_eV": 0.0}}], "agreement_of_the_functionals": {"shifts_whose_sign_they_agree_on": 9, "shifts_whose_sign_they_disagree_on": 0, "other_shifts_within_0.1_eV_of_zero_in_one_or_more": 1, "their_mean_span": "0.16 eV, or 14% of the shifts' mean size"}, "clean_face's_top_atoms'_binding_energies_in_r²SCAN_eV": ["Ru bonded to 9 Ru, 0.0 Å deep: 279.65", "Ru bonded to 12 Ru, 2.0 Å deep: 280.16"], "structure": {"about": "In Å, with z along the outward normal. The atoms with lines are numbered, and the rest of the species and the slab's nearest atoms follow.", "cell_ang": [[10.788, 0.0, 0.0], [-5.394, 9.343, 0.0], [0.0, 0.0, 22.0]], "atoms": ["Ru1 0.00 0.00 0.00", "O2 -0.03 2.94 -0.37", "C3 -0.06 1.79 -0.88", "C4 2.15 0.18 0.88", "C5 -1.80 0.81 1.02", "C6 -1.61 1.88 2.07", "Ru7 -1.54 0.93 -2.30", "Ru8 -2.95 -1.44 -2.44", "Ru9 1.19 0.93 -2.37", "C 1.17 0.53 1.84", "C 1.96 -1.19 0.53", "C 0.87 -1.70 1.30", "C 0.38 -0.65 2.10", "H 1.06 1.49 2.30", "H 2.90 0.84 0.47", "H 2.60 -1.78 -0.12", "H 0.48 -2.70 1.24", "H -0.43 -0.72 2.81", "H -2.60 2.25 2.38", "H -1.05 2.74 1.69", "H -1.12 1.52 2.97", "H -2.45 1.19 0.23", "H -2.28 -0.08 1.43", "C -1.45 -1.10 -0.79", "O -2.47 -1.64 -0.34", "Ru -0.20 -1.47 -2.36", "Ru -0.20 3.32 -2.46", "Ru 2.48 -1.41 -2.44", "Ru -2.90 -2.98 -4.50", "Ru -4.25 -0.63 -4.50", "Ru 2.51 1.70 -4.51", "Ru -1.53 -0.63 -4.49", "Ru -0.20 1.67 -4.49", "Ru -4.25 -3.75 -2.47", "Ru 1.14 -0.63 -4.53", "Ru -5.61 -1.42 -2.46", "Ru -2.87 1.69 -4.48", "Ru 3.86 0.92 -2.46", "Ru 2.53 3.27 -2.47", "Ru -2.92 3.26 -2.45", "Ru -4.26 0.94 -2.45", "Ru -1.54 -3.80 -2.47", "Ru -1.56 5.61 -2.47", "Ru -4.24 5.57 -2.46"]}, "run_times": ["the ground state of a slab in VASP, in PBEsol and then RPBE and then r²SCAN (86 atoms): 2,217 s on 16 vCPUs (AMD EPYC).", "a core hole of a slab in VASP, in PBEsol and then RPBE and then r²SCAN, 9 runs (86 atoms): 1,286 to 2,441 s each on 16 vCPUs (AMD EPYC, Intel Xeon)."]}